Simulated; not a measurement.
{"step": "Si–Si + H₂O → Si–OH + H–Si", "site": "a vacancy of O", "place": "2.6 Å into the amorphous SiO₂ from interface 1, the upper (001) face of Si under SiO₂", "stack": "HfO₂/SiO₂ on Si(001) (model 2)", "series": ["the step Si–Si + H₂O → Si–OH + H–Si, at the O vacancy of amorphous SiO₂ in a stack of HfO₂/SiO₂ on Si(001) (model 2), by its depth at interface 1, the upper (001) face of Si under SiO₂"], "model": "The clean cell has 289 atoms and is 10.9 × 10.9 Å in the plane. It repeats 16 Å of Si, 6 Å of amorphous SiO₂, 11 Å of amorphous HfO₂ and 6 Å of amorphous SiO₂, with no vacuum. The cell is a periodic stack of 16 Å of Si(001), at its own r²SCAN lattice in the plane, and 11 Å of amorphous HfO₂, of about 9.3 g/cm³, with 6 Å of amorphous SiO₂ between them on each side. The channel's two faces have 24 Si–O and 4 Si–H bonds, and 2 Si–Si between their own atoms. The film has just enough oxygen to close every shell. The learned potentials NEP89 and PET-MAD melted the film and cooled it over about 160 ps, with restraints that kept the faces' chosen bonds, the layers and a small dipole, and kept it from crystallising. It was chosen from several such quenches for a clean gap and a weak field in the channel, in r²SCAN. r²SCAN made and undid 48 defects in it, to let it settle, and relaxed its atoms and its period. A real interface has many local structures, and this is only one model. The disorder of so small a cell leaves a built-in field of about 0.6 V/nm in the film, in HSE06, which shifts its levels with depth.", "method": "Plane-wave PAW DFT in our DFT code, with waves that fade out about a cutoff of 510 eV and end at 561, the one k-point (¼, ¼, ¼) and 0.01 eV of Gaussian smearing. A model of springs sketched routes for this step, with its possible partners and the sides from which they meet. A learned potential followed those, and proposed 4 routes. The meta-GGA r²SCAN took a single point at each one's top, and relaxed the ends of each, with all atoms free in a fixed lattice. It ran a climbing-image nudged elastic band of five inner images on 1 of them. The screened hybrid HSE06 then relaxed that route's ends and band again. The values in the double range-separated hybrid HISS are single points on HSE06's structures. The values in r²SCAN+rVV10 and the GGA RPBE are single points on r²SCAN's structures. The periodic images of each stage's fitted dipole are removed by this study's own model of layered dielectrics. Every functional's start, top and end were solved with a search for lower electronic states. This is one step at one site of one model, and another mechanism can be lower. The energies have no vibrations, tunnelling or temperature.", "known_errors": "Against 10 measured activation energies of H₂'s reaction with dangling bonds and of the H's loss, with zero-point terms, HSE06 was 0.35 eV off on average (16% of their size). That missed our marks, but beat predicting no change between like cases. The others' mean misses were: HISS 0.36 eV (17%), r²SCAN 0.39 eV (18%). At the Si and Ge of a channel, its barriers counted from H₂ in the gas were on average 0.33 eV too low (21%), and its energies to free an H atom 0.48 eV too high (18%). Some of the measured barriers count from H₂ dissolved in the oxide, which could move that first error by 0.1 eV (6%) either way. Those are all in Si, SiGe, SiC or SiO₂, and no other material's, passivant's or step's energy was checked. In 162 cases drawn at random, a wider search from another seed found a top over 0.1 eV lower in r²SCAN for 11, by up to 1.05 eV (65% of its barrier). In 124 cases, VASP's r²SCAN barrier on the same structures differed by 0.01 eV on average (0.9%). A site alone was relaxed once from the clean stack's structure, with no search for lower forms. ", "notes": ["In HSE06 and r²SCAN an atom over 5 Å away moves by over 0.4 Å between the ends, so the energies may include a change in the stack itself."], "conventions": "The reaction energy is the end's less the start's. Each is this route's own local minimum, with the reactants or the products side by side, and their lowest form can lie well under it. Atoms keep their numbers in the clean stack, but for added ones and the site's own H, which follow those, and z runs across the layers. Each near atom is given in one periodic image, so a bond may cross the cell's edge. An IAO charge is an atom's charge in our DFT code's intrinsic atomic orbitals.", "bonds_in_HSE06": {"broken": ["Si146–Si176", "Hf161–O186", "O173–Hf231", "O290–H292"], "formed": ["Si146–O290", "Hf148–O278", "Hf172–O207", "Si176–H292"]}, "barrier_eV": {"HSE06": 0.91, "HISS": 0.96, "r²SCAN": 0.95, "r²SCAN+rVV10": 0.95, "RPBE": 0.96}, "reverse_barrier_eV": {"HSE06": 3.38, "HISS": 3.66, "r²SCAN": 3.47, "r²SCAN+rVV10": 3.45, "RPBE": 3.3}, "reaction_energy_eV": {"HSE06": -2.47, "HISS": -2.7, "r²SCAN": -2.51, "r²SCAN+rVV10": -2.51, "RPBE": -2.34}, "eV over the neutral site alone and H₂O in the gas": {"start": {"HSE06": -0.05, "HISS": -0.11, "r²SCAN": -0.24, "r²SCAN+rVV10": -0.42, "RPBE": 0.46}, "top": {"HSE06": 0.86, "HISS": 0.85, "r²SCAN": 0.71, "r²SCAN+rVV10": 0.53, "RPBE": 1.41}, "end": {"HSE06": -2.52, "HISS": -2.8, "r²SCAN": -2.75, "r²SCAN+rVV10": -2.92, "RPBE": -1.89}}, "agreement_of_the_functionals": {"spread_of_the_barrier": "0.05 eV, or 5% of HSE06's barrier", "all_give_the_reaction_energy_one_sign": true}, "paths": {"HSE06": {"distance_along_it_angstrom": [0.0, 1.36, 3.29, 5.13, 6.86, 8.54, 10.31], "uncorrected_energy_eV": [0.0, 0.26, 0.91, -1.52, -2.19, -2.32, -2.47], "lengths_angstrom": {"Si146–Si176": [2.63, 2.64, 3.48, 4.09, 4.35, 4.36, 4.32], "Si146–O290": [3.01, 2.43, 1.88, 1.64, 1.63, 1.62, 1.61], "Hf148–O278": [2.97, 2.82, 2.91, 2.85, 2.42, 2.34, 2.35], "Hf161–O186": [2.52, 2.71, 2.71, 2.75, 2.93, 2.97, 2.97], "Hf172–O207": [2.87, 2.84, 2.83, 2.83, 2.79, 2.77, 2.44], "O173–Hf231": [2.45, 2.81, 2.42, 2.4, 2.89, 3.09, 3.02], "Si176–H292": [3.59, 2.9, 2.52, 1.44, 1.44, 1.45, 1.45], "O290–H292": [0.96, 0.96, 0.98, 1.84, 2.14, 2.16, 2.16]}}, "r²SCAN": {"distance_along_it_angstrom": [0.0, 1.48, 3.43, 5.18, 6.93, 8.82, 10.19], "uncorrected_energy_eV": [0.0, 0.25, 0.95, -1.52, -2.21, -2.39, -2.52], "lengths_angstrom": {"Si146–Si176": [2.63, 2.64, 3.51, 4.07, 4.31, 4.34, 4.32], "Si146–O290": [3.01, 2.43, 1.89, 1.64, 1.63, 1.62, 1.62], "Hf148–O278": [2.94, 2.74, 2.86, 2.8, 2.4, 2.34, 2.34], "Hf161–O186": [2.58, 2.85, 2.85, 2.88, 3.02, 3.04, 3.03], "Hf172–O207": [2.83, 2.74, 2.73, 2.73, 2.61, 2.42, 2.4], "O173–Hf231": [2.46, 2.87, 2.45, 2.44, 2.94, 3.11, 3.04], "Si176–H292": [3.61, 2.85, 2.46, 1.44, 1.44, 1.45, 1.45], "O290–H292": [0.97, 0.97, 0.98, 1.89, 2.17, 2.19, 2.18]}}}, "hydrogen's_vibrations_in_r²SCAN": {"moving_atoms_with_all_others_held": ["H292"], "harmonic_modes_per_cm": {"start": [370, 1111, 3585], "top": [472, 1232, 3277], "end": [757, 961, 2376]}, "note": "The top's unstable mode needs atoms that are held here, so it isn't among these, and the top's zero-point term keeps a mode too many.", "zero_point_energy_to_add_eV": {"barrier": {"H": -0.005, "D": -0.004}, "reverse_barrier": {"H": 0.055, "D": 0.039}, "reaction_energy": {"H": -0.06, "D": -0.043}}}, "rates": {"about": "Estimates as (kT/h) exp(−barrier/kT), with any zero-point term above, and with no entropy or tunnelling. They are for atoms that already lie as at that end, so the supply of a reactant isn't in them. A barrier under 0.15 eV has none, nor has a path with no top between its ends, or an end that is held or that lies over a dip. The isotope ratio is from the harmonic partition functions of the modes above. An error of 0.1 eV is a factor of 18 at 125 °C, and of 6 at 400 °C.", "forward at 125 °C": {"log10_per_second": {"HSE06": 1.5, "HISS": 0.8, "r²SCAN": 1.0, "r²SCAN+rVV10": 1.0, "RPBE": 0.8}, "spread_in_decades": 0.7, "rate_over_that_with_D_for_every_moving_H": 1.1}, "forward at 400 °C": {"log10_per_second": {"HSE06": 6.4, "HISS": 6.0, "r²SCAN": 6.1, "r²SCAN+rVV10": 6.1, "RPBE": 6.0}, "spread_in_decades": 0.4, "rate_over_that_with_D_for_every_moving_H": 1.1}, "reverse at 125 °C": {"log10_per_second": {"HSE06": -30.6, "HISS": -34.1, "r²SCAN": -31.7, "r²SCAN+rVV10": -31.4, "RPBE": -29.5}, "spread_in_decades": 4.6, "rate_over_that_with_D_for_every_moving_H": 0.6}, "reverse at 400 °C": {"log10_per_second": {"HSE06": -12.6, "HISS": -14.7, "r²SCAN": -13.2, "r²SCAN+rVV10": -13.1, "RPBE": -12.0}, "spread_in_decades": 2.7, "rate_over_that_with_D_for_every_moving_H": 0.8}}, "electrons_in_HSE06": {"gap of Si, eV": 1.13, "start": {"iao_charges": {"O290": -0.75, "H291": 0.39, "H292": 0.39, "Si176": 1.33, "Si146": 1.43}}, "top": {"iao_charges": {"O290": -0.64, "H291": 0.43, "H292": 0.39, "Si176": 0.93, "Si146": 1.74}, "localised orbitals over the valence edge of Si": [{"eV": -0.93, "spin": "both", "filling": 1.0, "largest_shares": {"Si176": 0.31, "O107": 0.06}}]}, "end": {"iao_charges": {"O290": -0.87, "H291": 0.4, "H292": -0.16, "Si176": 1.55, "Si146": 1.83}}}, "ends_in_HSE06": {"start": [{"atom": "O290", "bonds_angstrom": {"H292": 0.962, "H291": 0.969}, "bond_angles_degrees": [106.6]}, {"atom": "H291", "bonds_angstrom": {"O290": 0.969}}, {"atom": "H292", "bonds_angstrom": {"O290": 0.962}}, {"atom": "Si176", "bonds_angstrom": {"O107": 1.646, "O165": 1.664, "O173": 1.696, "Si146": 2.631}, "bond_angles_degrees": [95.5, 102.1, 106.5, 113.5, 115.4, 121.2]}, {"atom": "Si146", "bonds_angstrom": {"O283": 1.636, "O105": 1.648, "O229": 1.661, "Si176": 2.631}, "bond_angles_degrees": [102.2, 108.0, 110.2, 110.6, 111.8, 113.5]}], "end": [{"atom": "O290", "bonds_angstrom": {"H291": 0.964, "Si146": 1.614}, "bond_angles_degrees": [119.3]}, {"atom": "H291", "bonds_angstrom": {"O290": 0.964}}, {"atom": "H292", "bonds_angstrom": {"Si176": 1.447}}, {"atom": "Si176", "bonds_angstrom": {"H292": 1.447, "O107": 1.643, "O173": 1.644, "O165": 1.65}, "bond_angles_degrees": [103.0, 103.1, 108.6, 109.3, 116.0, 117.3]}, {"atom": "Si146", "bonds_angstrom": {"O290": 1.614, "O105": 1.625, "O283": 1.632, "O229": 1.66}, "bond_angles_degrees": [102.3, 104.5, 105.4, 110.1, 112.3, 122.3]}]}, "near_atoms_in_HSE06_angstrom": {"start": {"H292": [1.61, 0.1, 0.12], "O290": [1.0, -0.14, 0.82], "H291": [1.3, 0.31, 1.62], "O97": [0.4, -1.19, -1.85], "Si146": [-1.58, 1.4, 0.76], "H100": [2.23, 0.52, -1.34], "Si176": [-1.63, -1.22, 0.94], "Si89": [1.5, -0.15, -2.47], "O105": [-1.14, 1.87, -0.76], "O173": [-0.47, -2.06, 1.85], "O107": [-1.59, -2.03, -0.5], "Si96": [-0.92, -2.13, -2.01], "O283": [-0.61, 2.12, 1.87], "Si201": [1.14, -2.56, 1.82], "O221": [1.75, -3.0, 0.41], "O178": [1.49, 1.32, 3.21], "O229": [-3.09, 2.06, 0.9], "O180": [2.2, -1.74, 2.66], "Si94": [-0.83, 2.76, -2.11], "O165": [-2.94, -1.8, 1.78], "Si259": [0.38, 2.56, 3.11], "O104": [-4.17, 0.51, -0.74], "Si87": [-2.56, -1.2, -3.42], "O233": [-2.19, -0.05, 4.15], "Si196": [-4.54, 1.81, 0.17], "Si93": [-4.36, -0.18, -2.21], "Si277": [2.64, 0.83, 4.25], "O199": [3.89, 0.22, 3.32], "O128": [-0.42, 2.54, 4.52], "Hf231": [-1.03, -3.67, 3.61], "O253": [-5.3, -0.73, 1.65], "Si170": [-1.59, -1.26, 5.06], "Si131": [-4.5, -2.04, 2.14], "Si273": [-3.58, 0.52, 4.83], "O119": [-4.59, 0.92, 3.67], "O186": [-1.33, -0.72, 6.56], "O278": [-0.16, -4.91, 4.76], "Hf148": [-0.21, 3.42, 6.28], "Hf161": [-1.69, -2.09, 8.65], "O207": [3.94, -0.64, 11.51], "Hf172": [4.51, 2.18, 11.47]}, "top, those over 0.1 Å from the start": {"H292": [0.0, 0.0, 0.0], "O290": [0.13, 0.83, 0.51], "H291": [0.6, 0.65, 1.34], "O97": [0.27, -1.15, -1.64], "Si146": [-1.43, 1.87, 0.71], "H100": [2.15, 0.46, -1.19], "Si176": [-1.76, -1.59, 0.84], "Si89": [1.43, -0.17, -2.33], "O105": [-1.32, 2.36, -0.82], "O173": [-0.47, -2.27, 1.79], "O107": [-1.6, -2.59, -0.54], "Si96": [-0.92, -2.27, -1.99], "O283": [-0.67, 2.58, 1.95], "Si201": [1.12, -2.76, 1.83], "O221": [1.73, -3.11, 0.39], "O178": [1.4, 1.32, 3.11], "O180": [2.15, -1.82, 2.59], "Si94": [-0.86, 2.95, -2.27], "O165": [-2.97, -2.3, 1.8], "Si259": [0.43, 2.69, 3.17], "O233": [-2.29, -0.11, 4.08], "Si277": [2.58, 0.81, 4.13], "O199": [3.84, 0.17, 3.2], "O253": [-5.05, -0.7, 1.73], "Si131": [-4.53, -2.15, 2.19], "O119": [-4.72, 0.94, 3.81], "O186": [-1.26, -0.67, 6.46]}, "end, those over 0.1 Å from the start": {"H292": [-2.03, -0.85, -0.04], "O290": [-1.94, 0.71, 1.45], "H291": [-1.84, 0.57, 2.4], "O97": [0.22, -1.44, -1.7], "Si146": [-1.72, 2.19, 0.84], "H100": [1.92, 0.27, -0.99], "Si176": [-1.79, -2.13, 0.6], "Si89": [1.31, -0.31, -2.21], "O105": [-1.19, 2.15, -0.69], "O173": [-0.48, -2.19, 1.59], "O107": [-1.54, -3.14, -0.67], "Si96": [-0.95, -2.53, -2.1], "O283": [-0.6, 2.87, 1.81], "Si201": [1.02, -2.78, 1.86], "O221": [1.64, -3.36, 0.5], "O178": [1.45, 1.51, 3.17], "O229": [-3.25, 2.82, 0.67], "O180": [2.11, -1.86, 2.56], "O165": [-3.04, -2.47, 1.61], "Si259": [0.46, 2.86, 3.07], "O104": [-4.13, 0.76, -0.71], "Si87": [-2.58, -1.29, -3.31], "O233": [-2.31, -0.13, 4.01], "Si196": [-4.61, 2.07, 0.14], "Si93": [-4.34, -0.12, -2.1], "Si277": [2.62, 0.88, 4.1], "O199": [3.84, 0.17, 3.14], "O128": [-0.41, 2.82, 4.45], "Hf231": [-1.0, -3.9, 4.03], "O253": [-4.93, -0.63, 1.74], "Si170": [-1.56, -1.23, 4.96], "Si131": [-4.54, -2.14, 2.14], "O119": [-4.74, 0.96, 3.84], "O186": [-1.1, -0.49, 6.32], "O278": [-0.06, -5.12, 5.17], "Hf148": [-0.13, 3.67, 6.22], "Hf161": [-1.78, -2.04, 8.76], "O207": [4.0, -0.36, 11.48], "Hf172": [4.47, 2.03, 11.45]}}, "run_times": ["r²SCAN relaxation in our DFT code (289 atoms): 183 s on 16 vCPUs (AMD EPYC).", "r²SCAN single point with a search for lower states in our DFT code, 5 runs (288 to 291 atoms): 187 to 775 s each on 32 vCPUs (AMD EPYC, Intel Xeon).", "sketches of the reaction's routes from a model of springs: 7 s on 2 vCPUs (AMD EPYC).", "searches for saddles and their ends with a learned potential, and not DFT (291 atoms): 125 s on one shared H100.", "r²SCAN single point in our DFT code, 4 runs (291 atoms): 103 to 283 s each on 16 vCPUs (AMD EPYC, Intel Xeon).", "r²SCAN relaxation of a reaction's end in our DFT code, 9 runs (288 to 291 atoms): 218 to 1,112 s each on 16 vCPUs (AMD EPYC, Intel Xeon).", "r²SCAN elastic band in our DFT code (291 atoms): 4,469 s on 32 vCPUs (Intel Xeon).", "HSE06 relaxation in our DFT code (289 atoms): 627 s on 32 vCPUs (AMD EPYC).", "HSE06 single point with a search for lower states in our DFT code (289 atoms): 73 s on one H200.", "HSE06 relaxation of a reaction's end in our DFT code, 3 runs (288 to 291 atoms): 468 to 791 s each on 32 vCPUs (AMD EPYC, AMD EPYC 9755).", "HSE06 elastic band in our DFT code (291 atoms): 251 s on one H100.", "HSE06 single point with a search for lower states in our DFT code, 4 runs (288 to 291 atoms): 75 to 76 s each on one H100.", "HISS single point with a search for lower states in our DFT code, 4 runs (288 to 291 atoms): 94 to 95 s each on one H100.", "HISS single point with a search for lower states in our DFT code (289 atoms): 122 s on one H200.", "RPBE single point with a search for lower states in our DFT code, 5 runs (288 to 291 atoms): 106 to 210 s each on 32 vCPUs (AMD EPYC, Intel Xeon).", "r²SCAN+rVV10 single point with a search for lower states in our DFT code, 5 runs (288 to 291 atoms): 153 to 604 s each on 32 vCPUs (AMD EPYC, Intel Xeon).", "r²SCAN displacements of hydrogen in our DFT code, 3 runs (291 atoms): 331 to 437 s each on 16 vCPUs (AMD EPYC, Intel Xeon)."]}